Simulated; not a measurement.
{"formula": "CaAuGe", "space_group": "Imm2", "property": "Bader charges", "method": {"name": "r²SCAN, with Bader's analysis of the density", "program": "our DFT code", "known_error": "In our tests on over 100 crystals, our DFT code's and VASP's mean charges of an element differed by 0.01 e in the median, and by about 0.3 e at most, in perchlorates, where our DFT code's match a calculation with all the electrons."}, "notes": ["A Bader charge is not an oxidation state: in a salt it's usually smaller, and in an alloy it also counts how the atoms share the space.", "Our own script averages the atoms' charges, and gives any maximum of the density on a bond between two like atoms of a non-metal or metalloid to those atoms.", "Electrons between the atoms, as in an electride, count as an atom's unless the density has a maximum there.", "The values leave out spin–orbit coupling."], "structure": {"cell": {"a": 4.54, "b": 7.076, "c": 7.831}, "sites": [["Ca", "2a", 0, 0, 0], ["Ca", "2b", 0, 0.5, 0.0655], ["Au", "4d", 0, 0.224, 0.3685], ["Ge", "4d", 0, 0.3096, 0.7009]], "relaxed_in": "r²SCAN", "starting_structure": "a calculated one from the Open Quantum Materials Database"}, "values": {"mean_charges_e": {"Ca": 1.41, "Au": -1.06, "Ge": -0.35}, "mean_basin_volumes_Å3": {"Ca": 13.4, "Au": 27.5, "Ge": 22.0}}, "ground_state": {"method": "r²SCAN", "program": "our DFT code", "energy_above_hull_meV_per_atom": 0, "magnetic_order": "none"}, "run_times": {"this_property": ["Our DFT code, r²SCAN single point with Bader charges (6 atoms, 768 k-points): 27 s on 4 vCPUs (AMD EPYC)."]}}